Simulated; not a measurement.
{"formula": "K3NaCe2O6", "space_group": "C2/m", "property": "refractive index and optical absorption", "method": {"name": "r²SCAN by independent particles, moved to HSE06's gap, without excitons, local fields, phonons or spin–orbit coupling", "program": "dft", "known_error": "In our tests on 54 crystals with direct gaps over 1.2 eV, it missed the refractive index measured below the gap by 3% on average, while Abbe numbers were about a quarter too high, and absorption near the edge was often only half the measured."}, "notes": ["r²SCAN misplaces the f levels of Ce, so the transitions from or to them are unreliable.", "The onsets share the error of HSE06's gap. In our three tests on gaps that end in an empty f level, HSE06 without spin–orbit coupling lay 0 to 1.1 eV above the measured optical gap.", "Coordinates of k are in the reciprocal axes of the conventional cell.", "The remaining notes are on the crystal's structure and ground state.", "The gap in r²SCAN is typically 20 to 30% too narrow, by our tests."], "caution": "Some of these results are doubtful; see the notes after them.", "values": {"refractive_index_at_long_wavelengths": 1.85, "electronic_permittivity": 3.42, "refractive_index_at_589_nm": 1.89, "refractive_index_at_589_nm_by_polarisation": {"perpendicular to the ab plane": 1.82, "along b": 1.93, "along a": 1.93}, "birefringence_at_long_wavelengths": 0.1, "birefringence_at_589_nm": 0.116, "abbe_number": 27, "onset_of_direct_absorption_at_1_per_μm_eV": 4.56, "onset_above_band_gap_eV": 0.22, "onset_of_direct_absorption_at_10_per_μm_eV": 4.73, "direct_absorption_at_589_nm_per_μm": 0, "efficiency_of_an_ideal_solar_cell_0.5_μm_thick_by_direct_absorption_percent": 0.0}, "structure": {"cell": {"a": 6.127, "b": 10.606, "c": 6.486, "beta": 108.25}, "sites": [["K", "2a", 0, 0, 0], ["K", "4g", 0, 0.3446, 0], ["Na", "2d", 0, 0.5, 0.5], ["Ce", "4h", 0, 0.1672, 0.5], ["O", "4i", 0.1976, 0, 0.6901], ["O", "8j", 0.2491, 0.3155, 0.6937]], "relaxed_in": "r²SCAN", "starting_structure": "a calculated one from the Alexandria database"}, "ground_state": {"method": "r²SCAN", "program": "dft", "energy_above_hull_meV_per_atom": 0, "magnetic_order": "none"}, "notes_on_the_results": {"notes": ["Every transition is moved up by 1.70 eV, which makes the least direct gap 4.39 eV, as in HSE06. The band gap in HSE06 is 4.34 eV, and without phonons nothing is absorbed between the two.", "The transition across r²SCAN's least direct gap, at the zone-boundary point k = (0, 0, 0.5), is forbidden or nearly so: its Kane energy 2|p|²/m is under 0.01 eV. No transition at that point up to 3.0 eV higher has a mean Kane energy of 1 eV.", "Some polarisation reaches 1 per μm at 4.54 eV, and at 4.71 eV all of them do, a spread of 0.17 eV. The first polarisation lies along b and the last nearly perpendicular to the ab plane, 90° apart. In between, the strongest absorption falls back to 1.2 per μm, at 4.63 eV.", "Up to 11 eV, the mean ε₂, smoothed by 0.1 eV, has peaks of 3.2 at 5.0 eV, 3.9 at 6.2 eV, 2.4 at 7.5 eV and 3.4 at 10.1 eV.", "Spin–orbit coupling, which is left out, narrows the band gap by 0.09 eV, and may move the onsets by as much."]}, "run_times": {"this_property": ["HSE06 single point with band energies (12 atoms, 45 k-points, bands at 6 k-points): 1.9 min on 16 vCPUs (Intel Xeon).", "r²SCAN single point with independent-particle optics (12 atoms, 100 k-points, 113 bands, k·p interpolation between the k-points): 92 s on 4 vCPUs (Intel Xeon).", "r²SCAN single point with independent-particle optics (12 atoms, 100 k-points, 1 k-point for the optics, 45 empty bands): 32 s on 4 vCPUs (Intel Xeon).", "Together these used 38 vCPU-minutes."]}}